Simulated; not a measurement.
{"material": "amorphous Ge₀.₉Ta₀.₁O₁.₇₆N₀.₂ on GaN", "family": "amorphous insulators on GaN and silicon carbide", "design": {"channel": "GaN", "host": "Ge", "guest": "Ta", "share": 0.1, "nitrogen": 0.1}, "what": "one periodic stack of amorphous Ge₀.₉Ta₀.₁O₁.₇₆N₀.₂ and GaN(0001), with two interfaces", "formula": "Ga120Ta4Ge36H18N128O79", "method": "Quenched from the melt with the learned potential PET-MAD, and partly relaxed in r²SCAN with the channel's inner planes held. The barriers use this stack's line-up, HSE06 edges for the channel, and dielectric-dependent PBE0 edges for the vibrating glass. The channel is two mirrored halves, whose backs are capped with hydrogen and face each other across a gap.", "check_against_measurements": {"summary": "Barriers for holes were compared with 18 photoemission values from three groups, mostly of simple oxides on GaN. A change of insulator within one group's values was 0.63 eV off, against 1.03 eV for predicting no change, but among the metal oxides alone it was hardly better than predicting no change. Barriers for electrons failed the same check (1.6 eV off, no better than no change), and oxynitrides, the interface's own dipole and the other properties are unchecked.", "properties": {"barrier for holes": {"bar": "missed, with an error in a change of 0.63 eV, where 0.5 was allowed and predicting no change gives 1.03", "least_change_taken_as_resolved": "0.65 eV"}}, "failed": {"barrier for electrons": "an error in a change of 1.63 eV, against a bar of 0.50 and 1.60 for predicting no change"}}, "caveats": ["By our own rule, a cell is partly crystallised if its cations' strongest Bragg peak is over half a perfect crystal's. Glassy ones have 0.15 to 0.4 of it, and some lie between.", "The hybrid's gaps of these glasses can miss those of real films by about 2 eV either way. Silica's is 9.9 eV against a measured 8.9 (Afanas'ev and Stesmans, 2000), and MgO's barriers on GaN are 2.3 eV for holes and 0.1 for electrons, against a measured 1.2 and 2.8 (Supardan and colleagues, 2019)."], "caution": "Some of these results are doubtful; see the notes after them.", "quench_ps": 13.8, "partly_crystallised": false, "strongest_bragg_peak_of_the_cations": 0.263, "barriers_ev": {"electrons": 1.185, "holes": 1.416}, "r2scan_gap_at_one_k_point_ev": 1.586, "largest_force_left_ev_angstrom": 0.046, "structure_from_learned_potential": {"lattice_angstrom": [[9.567, 5.524, 0.0], [-9.567, 5.524, 0.0], [0.0, 0.0, 47.736]], "sites_fractional": [["Ga", 0.0075, 0.5013, 0.5875], ["Ga", 0.1677, 0.8333, 0.5876], ["Ga", 0.0047, 0.9988, 0.5868], ["Ga", 0.1647, 0.33, 0.5893], ["Ga", 0.3365, 0.6742, 0.589], ["Ga", 0.3373, 0.1735, 0.5898], ["Ga", 0.5047, 0.5021, 0.5871], ["Ga", 0.6708, 0.8278, 0.5876], ["Ga", 0.5096, 0.0047, 0.5884], ["Ga", 0.6707, 0.3346, 0.5835], ["Ga", 0.8387, 0.6667, 0.5832], ["Ga", 0.8363, 0.1711, 0.5881], ["N", 0.172, 0.6709, 0.5738], ["N", 0.338, 0.0035, 0.5771], ["N", 0.1707, 0.1673, 0.5744], ["N", 0.334, 0.5027, 0.5773], ["N", 0.5053, 0.8353, 0.5751], ["N", 0.5005, 0.3345, 0.5733], ["N", 0.6691, 0.6635, 0.5722], ["N", 0.8364, 0.0009, 0.5759], ["N", 0.6692, 0.1659, 0.5728], ["N", 0.8413, 0.4999, 0.5731], ["N", 0.0059, 0.8355, 0.5725], ["N", 0.0038, 0.3337, 0.574], ["Ga", 0.1675, 0.6671, 0.5333], ["Ga", 0.334, 0.0009, 0.5345], ["Ga", 0.1679, 0.1672, 0.5337], ["Ga", 0.333, 0.5001, 0.5345], ["Ga", 0.5004, 0.8334, 0.5339], ["Ga", 0.4991, 0.333, 0.5329], ["Ga", 0.6663, 0.6661, 0.5323], ["Ga", 0.8339, 0.0003, 0.534], ["Ga", 0.6668, 0.1652, 0.5327], ["Ga", 0.8351, 0.4998, 0.5325], ["Ga", 0.0016, 0.8343, 0.5324], ["Ga", 0.0006, 0.3331, 0.5336], ["N", 0.0, 0.5, 0.52], ["N", 0.1667, 0.8333, 0.52], ["N", 0.0, 0.0, 0.52], ["N", 0.1667, 0.3333, 0.52], ["N", 0.3333, 0.6667, 0.52], ["N", 0.3333, 0.1667, 0.52], ["N", 0.5, 0.5, 0.52], ["N", 0.6667, 0.8333, 0.52], ["N", 0.5, 0.0, 0.52], ["N", 0.6667, 0.3333, 0.52], ["N", 0.8333, 0.6667, 0.52], ["N", 0.8333, 0.1667, 0.52], ["Ga", 0.0, 0.5, 0.479], ["Ga", 0.1667, 0.8333, 0.479], ["Ga", 0.0, 0.0, 0.479], ["Ga", 0.1667, 0.3333, 0.479], ["Ga", 0.3333, 0.6667, 0.479], ["Ga", 0.3333, 0.1667, 0.479], ["Ga", 0.5, 0.5, 0.479], ["Ga", 0.6667, 0.8333, 0.479], ["Ga", 0.5, 0.0, 0.479], ["Ga", 0.6667, 0.3333, 0.479], ["Ga", 0.8333, 0.6667, 0.479], ["Ga", 0.8333, 0.1667, 0.479], ["N", 0.1667, 0.6667, 0.4655], ["N", 0.3333, 1.0, 0.4655], ["N", 0.1667, 0.1667, 0.4655], ["N", 0.3333, 0.5, 0.4655], ["N", 0.5, 0.8333, 0.4655], ["N", 0.5, 0.3333, 0.4655], ["N", 0.6667, 0.6667, 0.4655], ["N", 0.8333, 1.0, 0.4655], ["N", 0.6667, 0.1667, 0.4655], ["N", 0.8333, 0.5, 0.4655], ["N", 0.0, 0.8333, 0.4655], ["N", 1.0, 0.3333, 0.4655], ["Ga", 0.1667, 0.6667, 0.4245], ["Ga", 0.3333, 1.0, 0.4245], ["Ga", 0.1667, 0.1667, 0.4245], ["Ga", 0.3333, 0.5, 0.4245], ["Ga", 0.5, 0.8333, 0.4245], ["Ga", 0.5, 0.3333, 0.4245], ["Ga", 0.6667, 0.6667, 0.4245], ["Ga", 0.8333, 1.0, 0.4245], ["Ga", 0.6667, 0.1667, 0.4245], ["Ga", 0.8333, 0.5, 0.4245], ["Ga", 0.0, 0.8333, 0.4245], ["Ga", 1.0, 0.3333, 0.4245], ["N", 0.0, 0.5, 0.4111], ["N", 0.1667, 0.8333, 0.4111], ["N", 0.0, 0.0, 0.4111], ["N", 0.1667, 0.3333, 0.4111], ["N", 0.3333, 0.6667, 0.4111], ["N", 0.3333, 0.1667, 0.4111], ["N", 0.5, 0.5, 0.4111], ["N", 0.6667, 0.8333, 0.4111], ["N", 0.5, 0.0, 0.4111], ["N", 0.6667, 0.3333, 0.4111], ["N", 0.8333, 0.6667, 0.4111], ["N", 0.8333, 0.1667, 0.4111], ["Ga", 0.0, 0.5, 0.3701], ["Ga", 0.1667, 0.8333, 0.3701], ["Ga", 0.0, 0.0, 0.3701], ["Ga", 0.1667, 0.3333, 0.3701], ["Ga", 0.3333, 0.6667, 0.3701], ["Ga", 0.3333, 0.1667, 0.3701], ["Ga", 0.5, 0.5, 0.3701], ["Ga", 0.6667, 0.8333, 0.3701], ["Ga", 0.5, 0.0, 0.3701], ["Ga", 0.6667, 0.3333, 0.3701], ["Ga", 0.8333, 0.6667, 0.3701], ["Ga", 0.8333, 0.1667, 0.3701], ["N", 0.1667, 0.6667, 0.3567], ["N", 0.3333, 1.0, 0.3567], ["N", 0.1667, 0.1667, 0.3567], ["N", 0.3333, 0.5, 0.3567], ["N", 0.5, 0.8333, 0.3567], ["N", 0.5, 0.3333, 0.3567], ["N", 0.6667, 0.6667, 0.3567], ["N", 0.8333, 1.0, 0.3567], ["N", 0.6667, 0.1667, 0.3567], ["N", 0.8333, 0.5, 0.3567], ["N", 0.0, 0.8333, 0.3567], ["N", 1.0, 0.3333, 0.3567], ["H", 0.3333, 1.0, 0.3354], ["H", 0.1667, 0.1667, 0.3354], ["H", 0.3333, 0.5, 0.3354], ["H", 0.5, 0.8333, 0.3354], ["H", 0.6667, 0.6667, 0.3354], ["H", 0.6667, 0.1667, 0.3354], ["H", 0.8333, 0.5, 0.3354], ["H", 0.0, 0.8333, 0.3354], ["H", 1.0, 0.3333, 0.3354], ["Ga", 0.9938, 0.5045, 0.9974], ["Ga", 0.1621, 0.8334, 0.9993], ["Ga", 0.9993, 0.0041, 0.0014], ["Ga", 0.1644, 0.3387, 0.9959], ["Ga", 0.3285, 0.6713, 0.9972], ["Ga", 0.33, 0.1649, 0.0026], ["Ga", 0.4939, 0.4938, 0.0008], ["Ga", 0.6588, 0.8288, 0.0011], ["Ga", 0.495, 0.0024, 0.0], ["Ga", 0.6658, 0.3329, 0.0023], ["Ga", 0.8278, 0.6658, 1.0], ["Ga", 0.8236, 0.164, 0.9997], ["N", 0.1621, 0.6658, 0.0128], ["N", 0.3282, 0.9979, 0.0147], ["N", 0.1634, 0.1736, 0.0132], ["N", 0.3285, 0.5029, 0.0116], ["N", 0.4959, 0.8341, 0.0129], ["N", 0.4985, 0.3321, 0.0149], ["N", 0.6594, 0.664, 0.014], ["N", 0.8268, 0.9984, 0.0131], ["N", 0.6617, 0.1636, 0.0145], ["N", 0.8309, 0.5027, 0.0141], ["N", 0.9961, 0.8348, 0.0127], ["N", 0.9942, 0.3334, 0.0103], ["Ga", 0.1664, 0.6665, 0.0535], ["Ga", 0.3329, 0.9993, 0.0547], ["Ga", 0.1663, 0.1685, 0.0542], ["Ga", 0.3321, 0.5007, 0.0532], ["Ga", 0.4987, 0.8329, 0.0539], ["Ga", 0.5002, 0.3336, 0.0551], ["Ga", 0.666, 0.6663, 0.0545], ["Ga", 0.8322, 0.9998, 0.0543], ["Ga", 0.666, 0.1656, 0.0548], ["Ga", 0.834, 0.5007, 0.0544], ["Ga", 0.0001, 0.833, 0.054], ["Ga", 0.0001, 0.3342, 0.0528], ["N", 0.0, 0.5, 0.0678], ["N", 0.1667, 0.8333, 0.0678], ["N", 0.0, 0.0, 0.0678], ["N", 0.1667, 0.3333, 0.0678], ["N", 0.3333, 0.6667, 0.0678], ["N", 0.3333, 0.1667, 0.0678], ["N", 0.5, 0.5, 0.0678], ["N", 0.6667, 0.8333, 0.0678], ["N", 0.5, 0.0, 0.0678], ["N", 0.6667, 0.3333, 0.0678], ["N", 0.8333, 0.6667, 0.0678], ["N", 0.8333, 0.1667, 0.0678], ["Ga", 0.0, 0.5, 0.1088], ["Ga", 0.1667, 0.8333, 0.1088], ["Ga", 0.0, 0.0, 0.1088], ["Ga", 0.1667, 0.3333, 0.1088], ["Ga", 0.3333, 0.6667, 0.1088], ["Ga", 0.3333, 0.1667, 0.1088], ["Ga", 0.5, 0.5, 0.1088], ["Ga", 0.6667, 0.8333, 0.1088], ["Ga", 0.5, 0.0, 0.1088], ["Ga", 0.6667, 0.3333, 0.1088], ["Ga", 0.8333, 0.6667, 0.1088], ["Ga", 0.8333, 0.1667, 0.1088], ["N", 0.1667, 0.6667, 0.1222], ["N", 0.3333, 1.0, 0.1222], ["N", 0.1667, 0.1667, 0.1222], ["N", 0.3333, 0.5, 0.1222], ["N", 0.5, 0.8333, 0.1222], ["N", 0.5, 0.3333, 0.1222], ["N", 0.6667, 0.6667, 0.1222], ["N", 0.8333, 1.0, 0.1222], ["N", 0.6667, 0.1667, 0.1222], ["N", 0.8333, 0.5, 0.1222], ["N", 0.0, 0.8333, 0.1222], ["N", 1.0, 0.3333, 0.1222], ["Ga", 0.1667, 0.6667, 0.1632], ["Ga", 0.3333, 1.0, 0.1632], ["Ga", 0.1667, 0.1667, 0.1632], ["Ga", 0.3333, 0.5, 0.1632], ["Ga", 0.5, 0.8333, 0.1632], ["Ga", 0.5, 0.3333, 0.1632], ["Ga", 0.6667, 0.6667, 0.1632], ["Ga", 0.8333, 1.0, 0.1632], ["Ga", 0.6667, 0.1667, 0.1632], ["Ga", 0.8333, 0.5, 0.1632], ["Ga", 0.0, 0.8333, 0.1632], ["Ga", 1.0, 0.3333, 0.1632], ["N", 0.0, 0.5, 0.1766], ["N", 0.1667, 0.8333, 0.1766], ["N", 0.0, 0.0, 0.1766], ["N", 0.1667, 0.3333, 0.1766], ["N", 0.3333, 0.6667, 0.1766], ["N", 0.3333, 0.1667, 0.1766], ["N", 0.5, 0.5, 0.1766], ["N", 0.6667, 0.8333, 0.1766], ["N", 0.5, 0.0, 0.1766], ["N", 0.6667, 0.3333, 0.1766], ["N", 0.8333, 0.6667, 0.1766], ["N", 0.8333, 0.1667, 0.1766], ["Ga", 0.0, 0.5, 0.2176], ["Ga", 0.1667, 0.8333, 0.2176], ["Ga", 0.0, 0.0, 0.2176], ["Ga", 0.1667, 0.3333, 0.2176], ["Ga", 0.3333, 0.6667, 0.2176], ["Ga", 0.3333, 0.1667, 0.2176], ["Ga", 0.5, 0.5, 0.2176], ["Ga", 0.6667, 0.8333, 0.2176], ["Ga", 0.5, 0.0, 0.2176], ["Ga", 0.6667, 0.3333, 0.2176], ["Ga", 0.8333, 0.6667, 0.2176], ["Ga", 0.8333, 0.1667, 0.2176], ["N", 0.1667, 0.6667, 0.231], ["N", 0.3333, 1.0, 0.231], ["N", 0.1667, 0.1667, 0.231], ["N", 0.3333, 0.5, 0.231], ["N", 0.5, 0.8333, 0.231], ["N", 0.5, 0.3333, 0.231], ["N", 0.6667, 0.6667, 0.231], ["N", 0.8333, 1.0, 0.231], ["N", 0.6667, 0.1667, 0.231], ["N", 0.8333, 0.5, 0.231], ["N", 0.0, 0.8333, 0.231], ["N", 1.0, 0.3333, 0.231], ["H", 0.3333, 1.0, 0.2524], ["H", 0.1667, 0.1667, 0.2524], ["H", 0.3333, 0.5, 0.2524], ["H", 0.5, 0.8333, 0.2524], ["H", 0.6667, 0.6667, 0.2524], ["H", 0.6667, 0.1667, 0.2524], ["H", 0.8333, 0.5, 0.2524], ["H", 0.0, 0.8333, 0.2524], ["H", 1.0, 0.3333, 0.2524], ["Ge", 0.7061, 0.9907, 0.7989], ["O", 0.562, 0.6239, 0.7057], ["O", 0.8409, 0.3899, 0.6691], ["Ge", 0.6513, 0.6406, 0.948], ["O", 0.1163, 0.6084, 0.809], ["O", 0.9676, 0.7466, 0.8082], ["O", 0.6298, 0.6239, 0.9113], ["O", 0.0333, 0.9813, 0.625], ["O", 0.745, 0.9438, 0.8317], ["Ta", 0.1146, 0.1493, 0.6536], ["O", 0.1619, 0.3787, 0.9571], ["O", 0.4171, 0.7609, 0.7218], ["Ge", 0.2905, 0.7456, 0.8151], ["Ge", 0.208, 0.4623, 0.7998], ["Ge", 0.1426, 0.2629, 0.721], ["Ge", 0.2317, 0.1823, 0.7801], ["O", 0.1807, 0.4399, 0.8367], ["N", 0.3522, 0.9003, 0.6752], ["N", 0.3903, 0.1698, 0.776], ["Ge", 0.6691, 0.6967, 0.7797], ["Ge", 0.4652, 0.0935, 0.9049], ["O", 0.6965, 0.3287, 0.9651], ["Ge", 0.4704, 0.4986, 0.7322], ["O", 0.402, 0.1451, 0.8759], ["O", 0.8819, 0.1041, 0.9106], ["O", 0.4556, 0.4363, 0.8678], ["O", 0.7114, 0.1054, 0.6818], ["O", 0.6261, 0.0995, 0.9104], ["O", 0.3512, 0.2168, 0.6286], ["O", 0.1865, 0.201, 0.8608], ["O", 0.6777, 0.5165, 0.6644], ["O", 0.3025, 0.7618, 0.852], ["O", 0.2902, 0.4296, 0.7288], ["Ge", 0.9582, 0.5421, 0.9261], ["O", 0.5372, 0.9721, 0.8005], ["O", 0.3263, 0.7287, 0.6275], ["O", 0.5161, 0.0761, 0.7471], ["O", 0.844, 0.428, 0.8129], ["O", 0.6664, 0.8133, 0.9599], ["Ge", 0.741, 0.4897, 0.7446], ["O", 0.7182, 0.8747, 0.775], ["N", 0.3101, 0.2961, 0.9166], ["O", 0.9949, 0.6729, 0.6657], ["N", 0.8543, 0.3517, 0.9176], ["N", 0.9671, 0.2263, 0.7201], ["O", 0.8203, 0.2029, 0.6249], ["O", 0.509, 0.5965, 0.763], ["Ge", 0.4915, 0.5848, 0.8882], ["O", 0.6473, 0.773, 0.624], ["Ge", 0.2842, 0.7565, 0.7012], ["Ge", 0.1072, 0.3024, 0.859], ["Ge", 0.8813, 0.3433, 0.7849], ["O", 0.108, 0.3593, 0.8962], ["O", 0.0499, 0.51, 0.6246], ["O", 0.3381, 0.9131, 0.9106], ["O", 0.9251, 0.2383, 0.8601], ["O", 0.7773, 0.1235, 0.9599], ["Ge", 0.453, 0.8713, 0.6496], ["O", 0.8174, 0.1657, 0.7911], ["O", 0.1931, 0.6118, 0.6782], ["N", 0.5567, 0.3889, 0.7329], ["Ta", 0.7103, 0.2185, 0.6528], ["Ge", 0.6987, 0.7757, 0.8438], ["O", 0.0677, 0.8523, 0.8964], ["O", 0.9966, 0.5544, 0.9611], ["Ge", 0.8461, 0.0878, 0.699], ["O", 0.4835, 0.0058, 0.9611], ["O", 0.1346, 0.8037, 0.627], ["Ge", 0.7022, 0.6691, 0.6419], ["Ta", 0.8326, 0.9856, 0.9418], ["Ge", 0.7064, 0.2229, 0.9398], ["Ge", 0.57, 0.7864, 0.7038], ["O", 0.9845, 0.0375, 0.9634], ["O", 0.1171, 0.6354, 0.907], ["O", 0.8508, 0.5654, 0.7155], ["O", 0.8452, 0.5941, 0.9107], ["O", 0.5374, 0.4991, 0.6262], ["O", 0.1334, 0.2771, 0.6263], ["O", 0.3282, 0.1721, 0.9651], ["Ge", 0.9936, 0.824, 0.6466], ["O", 0.5371, 0.7992, 0.6682], ["O", 0.1151, 0.0421, 0.8015], ["O", 0.3491, 0.1349, 0.7098], ["O", 0.1634, 0.1556, 0.7461], ["O", 0.7763, 0.638, 0.7642], ["O", 0.55, 0.7224, 0.8647], ["Ge", 0.3428, 0.266, 0.8808], ["O", 0.1715, 0.9031, 0.8475], ["O", 0.5477, 0.2332, 0.6668], ["O", 0.8258, 0.7615, 0.8629], ["O", 0.8375, 0.79, 0.6655], ["Ge", 0.8339, 0.5364, 0.6802], ["O", 0.808, 0.6723, 0.9621], ["Ge", 0.431, 0.0248, 0.781], ["O", 0.2031, 0.2476, 0.686], ["Ge", 0.1337, 0.9011, 0.8124], ["O", 0.0002, 0.6244, 0.8589], ["O", 0.6559, 0.3246, 0.6215], ["O", 0.9383, 0.0848, 0.6674], ["Ge", 0.4316, 0.3113, 0.9443], ["O", 0.8489, 0.6821, 0.6214], ["O", 0.5456, 0.0167, 0.6277], ["Ge", 0.9135, 0.2613, 0.8967], ["Ge", 0.8865, 0.7571, 0.8968], ["O", 0.8441, 0.8582, 0.9185], ["O", 0.1811, 0.855, 0.9613], ["O", 0.191, 0.8309, 0.7175], ["Ge", 0.1388, 0.6533, 0.6458], ["O", 0.3504, 0.6392, 0.7992], ["O", 0.1294, 0.9744, 0.6707], ["O", 0.058, 0.3954, 0.778], ["O", 0.272, 0.3468, 0.7929], ["Ge", 0.3285, 0.8578, 0.9483], ["Ge", 0.259, 0.9754, 0.6933], ["Ge", 0.4579, 0.1991, 0.7396], ["O", 0.3386, 0.7118, 0.9591], ["Ge", 0.2392, 0.4095, 0.9247], ["O", 0.5307, 0.2516, 0.9246], ["Ge", 0.9662, 0.5991, 0.8229], ["Ge", 0.5261, 0.339, 0.6418], ["N", 0.5014, 0.4828, 0.961], ["Ta", 0.1638, 0.7723, 0.8767], ["O", 0.7908, 0.3716, 0.7575], ["O", 0.3544, 0.5724, 0.9088], ["O", 0.7357, 0.9181, 0.7134], ["O", 0.6586, 0.6608, 0.8154], ["N", 0.2719, 0.8784, 0.7944]]}, "structure_after_r2scan": {"lattice_angstrom": [[9.567, 5.524, 0.0], [-9.567, 5.524, 0.0], [0.0, 0.0, 47.736]], "sites_fractional": [["Ga", 0.0071, 0.5012, 0.5878], ["Ga", 0.1673, 0.833, 0.5878], ["Ga", 0.0046, 0.9989, 0.5871], ["Ga", 0.1642, 0.3292, 0.5898], ["Ga", 0.336, 0.6738, 0.5892], ["Ga", 0.3376, 0.1737, 0.5898], ["Ga", 0.5048, 0.5022, 0.5874], ["Ga", 0.6702, 0.828, 0.5879], ["Ga", 0.5089, 0.0041, 0.5886], ["Ga", 0.6708, 0.3347, 0.5838], ["Ga", 0.8383, 0.6669, 0.5835], ["Ga", 0.8357, 0.1713, 0.5886], ["N", 0.1718, 0.6707, 0.5739], ["N", 0.3378, 0.0033, 0.5771], ["N", 0.1705, 0.1673, 0.5745], ["N", 0.3338, 0.5022, 0.5774], ["N", 0.5048, 0.8351, 0.5752], ["N", 0.5011, 0.3351, 0.5735], ["N", 0.6689, 0.6639, 0.5724], ["N", 0.8362, 0.0013, 0.5761], ["N", 0.6688, 0.1659, 0.573], ["N", 0.841, 0.5003, 0.5733], ["N", 0.0056, 0.8355, 0.5727], ["N", 0.0035, 0.3335, 0.5743], ["Ga", 0.1673, 0.6673, 0.5334], ["Ga", 0.3342, 0.001, 0.5346], ["Ga", 0.1677, 0.1672, 0.5338], ["Ga", 0.3327, 0.5002, 0.5346], ["Ga", 0.5004, 0.8335, 0.534], ["Ga", 0.4991, 0.3333, 0.533], ["Ga", 0.6662, 0.6662, 0.5324], ["Ga", 0.8337, 0.0005, 0.5342], ["Ga", 0.6669, 0.1656, 0.5328], ["Ga", 0.8351, 0.5, 0.5327], ["Ga", 0.0016, 0.8344, 0.5325], ["Ga", 0.0005, 0.3332, 0.5337], ["N", 0.0, 0.5, 0.52], ["N", 0.1667, 0.8333, 0.52], ["N", 0.0, 0.0, 0.52], ["N", 0.1667, 0.3333, 0.52], ["N", 0.3333, 0.6667, 0.52], ["N", 0.3333, 0.1667, 0.52], ["N", 0.5, 0.5, 0.52], ["N", 0.6667, 0.8333, 0.52], ["N", 0.5, 0.0, 0.52], ["N", 0.6667, 0.3333, 0.52], ["N", 0.8333, 0.6667, 0.52], ["N", 0.8333, 0.1667, 0.52], ["Ga", 0.0, 0.5, 0.479], ["Ga", 0.1667, 0.8333, 0.479], ["Ga", 0.0, 0.0, 0.479], ["Ga", 0.1667, 0.3333, 0.479], ["Ga", 0.3333, 0.6667, 0.479], ["Ga", 0.3333, 0.1667, 0.479], ["Ga", 0.5, 0.5, 0.479], ["Ga", 0.6667, 0.8333, 0.479], ["Ga", 0.5, 0.0, 0.479], ["Ga", 0.6667, 0.3333, 0.479], ["Ga", 0.8333, 0.6667, 0.479], ["Ga", 0.8333, 0.1667, 0.479], ["N", 0.1667, 0.6667, 0.4655], ["N", 0.3333, 1.0, 0.4655], ["N", 0.1667, 0.1667, 0.4655], ["N", 0.3333, 0.5, 0.4655], ["N", 0.5, 0.8333, 0.4655], ["N", 0.5, 0.3333, 0.4655], ["N", 0.6667, 0.6667, 0.4655], ["N", 0.8333, 1.0, 0.4655], ["N", 0.6667, 0.1667, 0.4655], ["N", 0.8333, 0.5, 0.4655], ["N", 0.0, 0.8333, 0.4655], ["N", 1.0, 0.3333, 0.4655], ["Ga", 0.1667, 0.6667, 0.4245], ["Ga", 0.3333, 1.0, 0.4245], ["Ga", 0.1667, 0.1667, 0.4245], ["Ga", 0.3333, 0.5, 0.4245], ["Ga", 0.5, 0.8333, 0.4245], ["Ga", 0.5, 0.3333, 0.4245], ["Ga", 0.6667, 0.6667, 0.4245], ["Ga", 0.8333, 1.0, 0.4245], ["Ga", 0.6667, 0.1667, 0.4245], ["Ga", 0.8333, 0.5, 0.4245], ["Ga", 0.0, 0.8333, 0.4245], ["Ga", 1.0, 0.3333, 0.4245], ["N", 0.0, 0.5, 0.4111], ["N", 0.1667, 0.8333, 0.4111], ["N", 0.0, 0.0, 0.4111], ["N", 0.1667, 0.3333, 0.4111], ["N", 0.3333, 0.6667, 0.4111], ["N", 0.3333, 0.1667, 0.4111], ["N", 0.5, 0.5, 0.4111], ["N", 0.6667, 0.8333, 0.4111], ["N", 0.5, 0.0, 0.4111], ["N", 0.6667, 0.3333, 0.4111], ["N", 0.8333, 0.6667, 0.4111], ["N", 0.8333, 0.1667, 0.4111], ["Ga", 0.0, 0.5, 0.3701], ["Ga", 0.1667, 0.8333, 0.3701], ["Ga", 0.0, 0.0, 0.3701], ["Ga", 0.1667, 0.3333, 0.3701], ["Ga", 0.3333, 0.6667, 0.3701], ["Ga", 0.3333, 0.1667, 0.3701], ["Ga", 0.5, 0.5, 0.3701], ["Ga", 0.6667, 0.8333, 0.3701], ["Ga", 0.5, 0.0, 0.3701], ["Ga", 0.6667, 0.3333, 0.3701], ["Ga", 0.8333, 0.6667, 0.3701], ["Ga", 0.8333, 0.1667, 0.3701], ["N", 0.1667, 0.6667, 0.3567], ["N", 0.3333, 1.0, 0.3567], ["N", 0.1667, 0.1667, 0.3567], ["N", 0.3333, 0.5, 0.3567], ["N", 0.5, 0.8333, 0.3567], ["N", 0.5, 0.3333, 0.3567], ["N", 0.6667, 0.6667, 0.3567], ["N", 0.8333, 1.0, 0.3567], ["N", 0.6667, 0.1667, 0.3567], ["N", 0.8333, 0.5, 0.3567], ["N", 0.0, 0.8333, 0.3567], ["N", 1.0, 0.3333, 0.3567], ["H", 0.3333, 1.0, 0.3354], ["H", 0.1667, 0.1667, 0.3354], ["H", 0.3333, 0.5, 0.3354], ["H", 0.5, 0.8333, 0.3354], ["H", 0.6667, 0.6667, 0.3354], ["H", 0.6667, 0.1667, 0.3354], ["H", 0.8333, 0.5, 0.3354], ["H", 0.0, 0.8333, 0.3354], ["H", 1.0, 0.3333, 0.3354], ["Ga", 0.9949, 0.5038, 0.9978], ["Ga", 0.1631, 0.8325, 0.9993], ["Ga", 0.9999, 0.003, 0.0016], ["Ga", 0.1652, 0.3379, 0.9963], ["Ga", 0.329, 0.6701, 0.9975], ["Ga", 0.3306, 0.1641, 0.0029], ["Ga", 0.4948, 0.4927, 0.0009], ["Ga", 0.6594, 0.8279, 0.0012], ["Ga", 0.4955, 0.0011, 0.0002], ["Ga", 0.667, 0.3318, 0.0024], ["Ga", 0.8289, 0.6648, 0.0002], ["Ga", 0.8244, 0.1626, 0.9998], ["N", 0.1631, 0.6654, 0.0131], ["N", 0.3289, 0.997, 0.0147], ["N", 0.1638, 0.1726, 0.0133], ["N", 0.3295, 0.502, 0.0118], ["N", 0.4968, 0.8333, 0.013], ["N", 0.4998, 0.3312, 0.015], ["N", 0.6604, 0.6635, 0.014], ["N", 0.8275, 0.9973, 0.0133], ["N", 0.6624, 0.1624, 0.0146], ["N", 0.8318, 0.5018, 0.0142], ["N", 0.9972, 0.8341, 0.0128], ["N", 0.9949, 0.3326, 0.0104], ["Ga", 0.1665, 0.6665, 0.0536], ["Ga", 0.3328, 0.999, 0.0548], ["Ga", 0.1664, 0.1686, 0.0542], ["Ga", 0.3322, 0.5006, 0.0533], ["Ga", 0.499, 0.833, 0.054], ["Ga", 0.5005, 0.3335, 0.0551], ["Ga", 0.666, 0.6661, 0.0546], ["Ga", 0.8321, 0.9997, 0.0544], ["Ga", 0.6658, 0.1655, 0.0549], ["Ga", 0.8341, 0.5008, 0.0545], ["Ga", 0.0002, 0.8331, 0.054], ["Ga", 0.9999, 0.3339, 0.0529], ["N", 0.0, 0.5, 0.0678], ["N", 0.1667, 0.8333, 0.0678], ["N", 0.0, 0.0, 0.0678], ["N", 0.1667, 0.3333, 0.0678], ["N", 0.3333, 0.6667, 0.0678], ["N", 0.3333, 0.1667, 0.0678], ["N", 0.5, 0.5, 0.0678], ["N", 0.6667, 0.8333, 0.0678], ["N", 0.5, 0.0, 0.0678], ["N", 0.6667, 0.3333, 0.0678], ["N", 0.8333, 0.6667, 0.0678], ["N", 0.8333, 0.1667, 0.0678], ["Ga", 0.0, 0.5, 0.1088], ["Ga", 0.1667, 0.8333, 0.1088], ["Ga", 0.0, 0.0, 0.1088], ["Ga", 0.1667, 0.3333, 0.1088], ["Ga", 0.3333, 0.6667, 0.1088], ["Ga", 0.3333, 0.1667, 0.1088], ["Ga", 0.5, 0.5, 0.1088], ["Ga", 0.6667, 0.8333, 0.1088], ["Ga", 0.5, 0.0, 0.1088], ["Ga", 0.6667, 0.3333, 0.1088], ["Ga", 0.8333, 0.6667, 0.1088], ["Ga", 0.8333, 0.1667, 0.1088], ["N", 0.1667, 0.6667, 0.1222], ["N", 0.3333, 1.0, 0.1222], ["N", 0.1667, 0.1667, 0.1222], ["N", 0.3333, 0.5, 0.1222], ["N", 0.5, 0.8333, 0.1222], ["N", 0.5, 0.3333, 0.1222], ["N", 0.6667, 0.6667, 0.1222], ["N", 0.8333, 1.0, 0.1222], ["N", 0.6667, 0.1667, 0.1222], ["N", 0.8333, 0.5, 0.1222], ["N", 0.0, 0.8333, 0.1222], ["N", 1.0, 0.3333, 0.1222], ["Ga", 0.1667, 0.6667, 0.1632], ["Ga", 0.3333, 1.0, 0.1632], ["Ga", 0.1667, 0.1667, 0.1632], ["Ga", 0.3333, 0.5, 0.1632], ["Ga", 0.5, 0.8333, 0.1632], ["Ga", 0.5, 0.3333, 0.1632], ["Ga", 0.6667, 0.6667, 0.1632], ["Ga", 0.8333, 1.0, 0.1632], ["Ga", 0.6667, 0.1667, 0.1632], ["Ga", 0.8333, 0.5, 0.1632], ["Ga", 0.0, 0.8333, 0.1632], ["Ga", 1.0, 0.3333, 0.1632], ["N", 0.0, 0.5, 0.1766], ["N", 0.1667, 0.8333, 0.1766], ["N", 0.0, 0.0, 0.1766], ["N", 0.1667, 0.3333, 0.1766], ["N", 0.3333, 0.6667, 0.1766], ["N", 0.3333, 0.1667, 0.1766], ["N", 0.5, 0.5, 0.1766], ["N", 0.6667, 0.8333, 0.1766], ["N", 0.5, 0.0, 0.1766], ["N", 0.6667, 0.3333, 0.1766], ["N", 0.8333, 0.6667, 0.1766], ["N", 0.8333, 0.1667, 0.1766], ["Ga", 0.0, 0.5, 0.2176], ["Ga", 0.1667, 0.8333, 0.2176], ["Ga", 0.0, 0.0, 0.2176], ["Ga", 0.1667, 0.3333, 0.2176], ["Ga", 0.3333, 0.6667, 0.2176], ["Ga", 0.3333, 0.1667, 0.2176], ["Ga", 0.5, 0.5, 0.2176], ["Ga", 0.6667, 0.8333, 0.2176], ["Ga", 0.5, 0.0, 0.2176], ["Ga", 0.6667, 0.3333, 0.2176], ["Ga", 0.8333, 0.6667, 0.2176], ["Ga", 0.8333, 0.1667, 0.2176], ["N", 0.1667, 0.6667, 0.231], ["N", 0.3333, 1.0, 0.231], ["N", 0.1667, 0.1667, 0.231], ["N", 0.3333, 0.5, 0.231], ["N", 0.5, 0.8333, 0.231], ["N", 0.5, 0.3333, 0.231], ["N", 0.6667, 0.6667, 0.231], ["N", 0.8333, 1.0, 0.231], ["N", 0.6667, 0.1667, 0.231], ["N", 0.8333, 0.5, 0.231], ["N", 0.0, 0.8333, 0.231], ["N", 1.0, 0.3333, 0.231], ["H", 0.3333, 1.0, 0.2524], ["H", 0.1667, 0.1667, 0.2524], ["H", 0.3333, 0.5, 0.2524], ["H", 0.5, 0.8333, 0.2524], ["H", 0.6667, 0.6667, 0.2524], ["H", 0.6667, 0.1667, 0.2524], ["H", 0.8333, 0.5, 0.2524], ["H", 0.0, 0.8333, 0.2524], ["H", 1.0, 0.3333, 0.2524], ["Ge", 0.7083, 0.9863, 0.7991], ["O", 0.5661, 0.6241, 0.7068], ["O", 0.8407, 0.3897, 0.6702], ["Ge", 0.6533, 0.638, 0.9478], ["O", 0.1214, 0.6064, 0.8092], ["O", 0.9701, 0.742, 0.8088], ["O", 0.632, 0.6166, 0.9113], ["O", 0.0337, 0.9817, 0.6252], ["O", 0.7469, 0.9416, 0.8321], ["Ta", 0.1124, 0.1481, 0.6541], ["O", 0.1662, 0.3758, 0.9573], ["O", 0.4142, 0.7547, 0.7221], ["Ge", 0.2951, 0.7444, 0.8156], ["Ge", 0.2124, 0.4603, 0.8006], ["Ge", 0.1427, 0.2588, 0.7217], ["Ge", 0.2347, 0.1795, 0.7808], ["O", 0.1846, 0.4392, 0.8374], ["N", 0.3519, 0.8968, 0.6753], ["N", 0.3924, 0.1666, 0.7763], ["Ge", 0.6694, 0.6904, 0.7805], ["Ge", 0.4689, 0.0906, 0.9049], ["O", 0.7004, 0.3263, 0.9653], ["Ge", 0.4729, 0.495, 0.7326], ["O", 0.4063, 0.143, 0.876], ["O", 0.8851, 0.1007, 0.9106], ["O", 0.4584, 0.434, 0.8677], ["O", 0.7123, 0.1069, 0.6825], ["O", 0.6296, 0.0969, 0.9105], ["O", 0.354, 0.2177, 0.6285], ["O", 0.1896, 0.1976, 0.861], ["O", 0.6787, 0.5185, 0.665], ["O", 0.3079, 0.7627, 0.8525], ["O", 0.2927, 0.4248, 0.7292], ["Ge", 0.9621, 0.5394, 0.9264], ["O", 0.5396, 0.968, 0.8004], ["O", 0.3255, 0.7266, 0.6277], ["O", 0.517, 0.0721, 0.7473], ["O", 0.8488, 0.4239, 0.8132], ["O", 0.6665, 0.8099, 0.96], ["Ge", 0.7436, 0.4864, 0.7451], ["O", 0.7201, 0.8688, 0.7756], ["N", 0.314, 0.2941, 0.9165], ["O", 0.9947, 0.6738, 0.6662], ["N", 0.8604, 0.3486, 0.9184], ["N", 0.9679, 0.2236, 0.7214], ["O", 0.8205, 0.2037, 0.6254], ["O", 0.5095, 0.5897, 0.7639], ["Ge", 0.4942, 0.5814, 0.8883], ["O", 0.6469, 0.7742, 0.6244], ["Ge", 0.283, 0.7528, 0.7014], ["Ge", 0.1109, 0.2996, 0.8593], ["Ge", 0.8852, 0.3396, 0.785], ["O", 0.1115, 0.3563, 0.8965], ["O", 0.0467, 0.509, 0.625], ["O", 0.3417, 0.9097, 0.9108], ["O", 0.9287, 0.2342, 0.8603], ["O", 0.7783, 0.1195, 0.9603], ["Ge", 0.4538, 0.8686, 0.6497], ["O", 0.8195, 0.1622, 0.7919], ["O", 0.1905, 0.6096, 0.6783], ["N", 0.5597, 0.3858, 0.7335], ["Ta", 0.711, 0.219, 0.6535], ["Ge", 0.702, 0.7739, 0.8443], ["O", 0.0713, 0.8482, 0.8969], ["O", 0.0001, 0.5526, 0.9614], ["Ge", 0.8467, 0.0883, 0.6999], ["O", 0.4843, 0.0023, 0.9613], ["O", 0.1337, 0.8028, 0.6271], ["Ge", 0.702, 0.6705, 0.6424], ["Ta", 0.8332, 0.981, 0.9417], ["Ge", 0.71, 0.2204, 0.94], ["Ge", 0.5695, 0.7844, 0.7044], ["O", 0.9838, 0.0325, 0.9635], ["O", 0.1212, 0.6326, 0.9076], ["O", 0.8531, 0.5672, 0.7162], ["O", 0.8488, 0.5906, 0.911], ["O", 0.5391, 0.5, 0.6264], ["O", 0.134, 0.2773, 0.6269], ["O", 0.33, 0.1705, 0.9655], ["Ge", 0.9937, 0.8242, 0.6468], ["O", 0.5357, 0.795, 0.6687], ["O", 0.1179, 0.0394, 0.8023], ["O", 0.3495, 0.1328, 0.7103], ["O", 0.1641, 0.1524, 0.747], ["O", 0.7772, 0.6307, 0.7659], ["O", 0.5554, 0.7233, 0.8658], ["Ge", 0.3465, 0.2635, 0.8807], ["O", 0.17, 0.8983, 0.8483], ["O", 0.5479, 0.2333, 0.667], ["O", 0.8293, 0.7587, 0.8632], ["O", 0.8378, 0.792, 0.6658], ["Ge", 0.8345, 0.5374, 0.6808], ["O", 0.8091, 0.6688, 0.9624], ["Ge", 0.433, 0.0218, 0.7812], ["O", 0.2023, 0.2431, 0.6866], ["Ge", 0.1349, 0.8975, 0.813], ["O", 0.0044, 0.6183, 0.8592], ["O", 0.658, 0.3264, 0.6219], ["O", 0.9364, 0.0834, 0.6679], ["Ge", 0.4339, 0.3085, 0.9444], ["O", 0.8482, 0.6841, 0.6217], ["O", 0.5458, 0.0149, 0.628], ["Ge", 0.917, 0.2582, 0.8968], ["Ge", 0.8899, 0.7534, 0.8969], ["O", 0.8446, 0.8516, 0.9189], ["O", 0.1826, 0.853, 0.9613], ["O", 0.1921, 0.8297, 0.7176], ["Ge", 0.1379, 0.6532, 0.6459], ["O", 0.3552, 0.6374, 0.8002], ["O", 0.1306, 0.9737, 0.6707], ["O", 0.0619, 0.3904, 0.7787], ["O", 0.275, 0.3432, 0.7942], ["Ge", 0.3295, 0.8546, 0.9484], ["Ge", 0.2606, 0.9742, 0.6933], ["Ge", 0.4595, 0.1959, 0.7399], ["O", 0.3385, 0.7083, 0.9594], ["Ge", 0.243, 0.4071, 0.9249], ["O", 0.5326, 0.2468, 0.9251], ["Ge", 0.9704, 0.5949, 0.8231], ["Ge", 0.5273, 0.3398, 0.6419], ["N", 0.5043, 0.4801, 0.9612], ["Ta", 0.1667, 0.7681, 0.877], ["O", 0.7949, 0.3686, 0.7577], ["O", 0.359, 0.5708, 0.9093], ["O", 0.7331, 0.9191, 0.7144], ["O", 0.6578, 0.6564, 0.8164], ["N", 0.2764, 0.8786, 0.7959]]}, "definitions": "The barrier for holes is the channel's valence edge less the insulator's, and that for electrons is the insulator's conduction edge less the channel's. By our own rule, the glass's valence edge passes over one filled level for every 20 anions, which in oxides usually puts it 0.2 to 0.7 eV under the highest, and with nitrogen can put it further. Its conduction edge passes over up to as many empty levels that are spread over fewer than ten atoms.", "notes_on_the_results": {"known_limit": "Against 12 measured cases on GaN and SiC, ten of this method's conduction edges were within about 0.8 eV, as often high as low. MgO's was about 3 eV too low, and that of an oxide of Al and Ti 1.5 eV too high. So a change in the barrier for electrons between insulators was no better than predicting none. "}, "run_times": ["r²SCAN and HSE06 on the channel's crystal (4 atoms): 11 s on 16 vCPUs (Intel Xeon).", "melt, quench and vibrations of the glass with PET-MAD, 6 runs (115 atoms): 1,172 to 1,412 s each on 4 vCPUs (Intel Xeon).", "r²SCAN relaxation of the glass in the DFT code, 6 runs (115 atoms): 197 to 1,191 s each on 16 vCPUs (AMD EPYC, Intel Xeon).", "levels of the glass in the DFT code, once with HSE06 and twice with dielectric-dependent PBE0, 6 runs (115 atoms): 576 to 759 s each on 16 vCPUs (Intel Xeon).", "melt and quench of the insulator on the channel with PET-MAD, 10 runs (295 atoms): 1,053 to 1,930 s each on 16 vCPUs (AMD EPYC, Intel Xeon).", "r²SCAN relaxation of the stack in the DFT code, 10 runs (385 atoms): 405 to 1,532 s each on 16 vCPUs (AMD EPYC, Intel Xeon)."]}